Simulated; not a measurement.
{"formula": "Sr3Pt3Si", "space_group": "C2/m", "property": "relaxed structure and formation energy", "method": {"name": "r²SCAN", "program": "our DFT code", "known_error": "On alloys and other crystals with few anions or none in our tests, it missed measured formation enthalpies by 0.05 eV per atom and volumes by 1.5% on average. Its competing phases and elements may have used any of our builds. Put on one zero, their energies agreed within 0.13 meV per atom in nine of ten, but about one magnetic run in fifty ended in another state."}, "notes": ["A learned potential took the relaxation's first steps, and DFT finished it. No distortion of lower symmetry was looked for, except any that an order of spins or orbitals brings, so the crystal may be unstable against one.", "The values with spin–orbit coupling rest on a further run, with no atom moved. All the others leave it out. In our tests on six compounds, our DFT code and VASP differed by 0.01 eV per atom on average in the coupling's effect on the formation energy.", "The hull is built from a list of measured and predicted phases of these elements, in the same method. Most of those were relaxed by a learned potential and then loosely by DFT, which in a few left the potential's cell as it was.", "In our tests the cohesive energies of 22 transition metals missed by 0.4 eV per atom on average, and a compound carries its elements' errors in proportion.", "The states at the Fermi level are averaged over about 0.1 eV.", "A label such as Sr1 counts that element's sites, in the structure's order.", "The formation energy is relative to fcc Sr (ferromagnetic in r²SCAN, unlike the real metal; the moments lower that metal by about 8 meV per Sr atom), fcc Pt and diamond Si.", "Our list of phases has no other structure of this formula, so none was compared."], "structure": {"cell": {"a": 11.326, "b": 4.342, "c": 15.155, "beta": 109.59}, "sites": [["Sr", "4i", 0.0101, 0, 0.3836], ["Sr", "4i", 0.1033, 0, 0.9243], ["Sr", "4i", 0.242, 0, 0.2235], ["Pt", "4i", 0.2971, 0, 0.4553], ["Pt", "4i", 0.3933, 0, 0.9216], ["Pt", "4i", 0.4405, 0, 0.7535], ["Si", "4i", 0.2718, 0, 0.6083]], "relaxed_in": "r²SCAN", "before_relaxation": {"source": "a calculated one from the Alexandria database", "space_group": "C2/m", "cell": {"a": 11.366, "b": 4.324, "c": 15.319, "beta": 109.27}, "sites": [["Sr", "4i", 0.0087, 0, 0.3837], ["Sr", "4i", 0.1037, 0, 0.9244], ["Sr", "4i", 0.2418, 0, 0.2236], ["Pt", "4i", 0.3015, 0, 0.4555], ["Pt", "4i", 0.3926, 0, 0.9217], ["Pt", "4i", 0.442, 0, 0.7532], ["Si", "4i", 0.2745, 0, 0.6089]]}}, "values": {"formation_energy_eV_per_atom": -0.931, "energy_above_hull_meV_per_atom": 53, "cohesive_energy_eV_per_atom": 4.8, "band_gap_eV": 0.0, "states_at_fermi_level_per_eV_per_atom": 0.36, "unenhanced_sommerfeld_coefficient_mJ_per_K2_per_mol_of_atoms": 0.86, "density_g_per_cm3": 8.29, "volume_Å3_per_atom": 25.08, "magnetic_order": "none", "formation_energy_with_spin_orbit_eV_per_atom": -0.894, "band_gap_with_spin_orbit_eV": 0.0, "states_at_fermi_level_with_spin_orbit_per_eV_per_atom": 0.39, "dimensions_of_bonding": 3, "is_polar": false, "nearest_neighbours_Å": {"Pt–Si": 2.38, "Pt–Pt": 2.76, "Sr–Pt": 3.06}, "neighbours": {"Sr1": "7 Pt at 3.06 to 3.67 Å, 3 Si (1 at 3.24 and 2 at 3.26 Å) and 3 Sr (1 at 3.61 and 2 at 3.86 Å) [1 more Si at 3.69 Å]", "Sr2": "7 Pt at 3.18 to 3.41 Å and 6 Sr at 3.79 to 3.99 Å", "Sr3": "6 Pt (4 at 3.10, 1 at 3.36 and 1 at 3.49 Å), 2 Si at 3.39 Å and 5 Sr (1 at 3.80, 2 at 3.86 and 2 at 3.93 Å)", "Pt1": "3 Si (2 at 2.40 and 1 at 2.43 Å), 2 Pt at 2.94 Å and 6 Sr at 3.06 to 3.67 Å", "Pt2": "2 Pt at 2.76 and 2.77 Å (114° apart) and 7 Sr at 3.10 to 3.30 Å", "Pt3": "1 Si at 2.38 Å, 1 Pt at 2.77 Å and 7 Sr at 3.10 to 3.49 Å", "Si": "4 Pt (1 at 2.38, 2 at 2.40 and 1 at 2.43 Å) and 5 Sr (1 at 3.24, 2 at 3.26 and 2 at 3.39 Å) [1 more Sr at 3.69 Å]"}, "shortest_distances_of_other_pairs_Å": {"Si–Si": 3.83}, "lowest_mixture_of_other_formulas": [{"formula": "SrPt", "space_group": "P6_3/mmc", "share_of_atoms": 0.571, "formation_energy_eV_per_atom": -0.902, "structure_is_by_analogy": true}, {"formula": "SrPtSi", "space_group": "P2_13", "share_of_atoms": 0.429, "formation_energy_eV_per_atom": -1.095, "structure_is_from": "the Materials Project"}], "energy_above_that_mixture_meV_per_atom": 53}, "notes_on_the_results": {"notes": ["The relaxed crystal is itself among the listed phases, one from Alexandria.", "No lower state came from starting with parallel spins."]}, "run_times": {"relaxation_and_ground_state": ["The learned potential PET-MAD, first guess at the structure, which DFT may not use (14 atoms): 12 s on 4 vCPUs (AMD EPYC).", "Our DFT code, r²SCAN single point, 4 runs (14 atoms): from 22 s (36 k-points, spin-polarised) to 69 s (120 k-points, spin-polarised, light settings) on 4 vCPUs, summing to 3.0 min.", "Our DFT code, r²SCAN single point (14 atoms, 120 k-points, light settings): 8 s on 16 vCPUs (AMD EPYC).", "Our DFT code, r²SCAN relaxation (14 atoms, 120 k-points, 5 steps): 29 s on 4 vCPUs (AMD EPYC).", "Our DFT code, r²SCAN single point with band energies (14 atoms, 144 k-points, bands at 232 k-points): 36 s on 16 vCPUs (AMD EPYC).", "Our DFT code, r²SCAN single point with density of states (14 atoms, 100 k-points, 800-point k-mesh for the density of states): 69 s on 4 vCPUs (Intel Xeon 6975P-C).", "Our DFT code, r²SCAN+SOC single point with density of states (14 atoms, 100 k-points, 800-point k-mesh for the density of states): 92 s on 16 vCPUs (AMD EPYC).", "Together these used 55 vCPU-minutes."]}}